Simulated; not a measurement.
{"material": "amorphous SiO₂/largely crystalline HfO₂ with an oxide layer of 75% Dy and 25% Ta", "family": "dipole layers between amorphous silica and largely crystalline hafnia", "design": {"dopant": "Dy", "codopant": "Ta", "share": 25}, "added_cations_1e14_per_cm2": {"Dy": 5.44, "Ta": 1.81}, "method": "Learned potentials made this structure. NEP89 quenched the two films, and PET-MAD relaxed them, and then, with every mass set to 25 u, melted the middle of the stack at 5000 K, held it at 3200 K for 4.5 ps, cooled it to 1400 K in 9 ps and then to 100 K, and relaxed it. r²SCAN in our DFT code at 500 eV (PAW, Γ point, dipole correction) then relaxed it for up to 12 steps, towards 0.12 eV/Å. Atoms tagged 0 stayed where the potentials put them, and those tagged 2 moved as one body. The undoped stacks' and crystalline oxides' values were calculated beforehand in our DFT code, with the same PAW files. A threshold shift is the vacuum step of a blank, which is the same stack with a layer of HfO₂, less this stack's. The learned potential is poor for open 4f shells, so it melted Y in place of Dy, and only the DFT relaxation tells the two apart. There Dy is trivalent, with its 4f electrons held in the core, so their levels are left out of the gap.", "check_against_measurements": "This method missed its check: for six elements, differences between mean shifts were 0.32 V off, where 0.25 was allowed and predicting no change gives 0.44. That supports a large change's direction, and not its size. The other quantities are unchecked. Measured with Dy alone, in other stacks: about −0.25 V from a 1 nm cap, of which an unknown share reached the interface (Van Elshocht et al., Journal of Vacuum Science and Technology B 27, 209, 2009).", "limits": "There is no silicon channel, gate metal or fixed charge, and the layer was put at the interface by hand. The potentials have no explicit long-range electrostatics. PET-MAD's energies favour large dipoles more than r²SCAN's do, so it probably exaggerates differences between layers. The slab's free faces can set its gap. The melt's height is fixed by an assumed volume for each oxide, which the added thickness mostly repeats.", "note": "This is one small glass. Its step scatters from glass to glass by 0.6 to 1.2 V, depending on the layer, so only the mean of many is a prediction. A state's shares are as our DFT code divides it among the atoms, and another division would give other shares.", "caution": "Some of these results are doubtful; see the notes after them.", "zero_of_the_shifts": "The blank only adds HfO₂ to HfO₂, which should shift nothing, yet its vacuum step lies 0.26 ± 0.05 V from that of the stack with no layer, for an unknown cause. So the zero of these shifts is unsure by about that much, and those from the blank were mostly more negative than the measured ones.", "threshold_shift_of_all_cells_V": {"mean": -0.302, "standard_error": 0.072, "cells": 127, "mean_from_the_stack_with_no_layer": -0.039}, "r2SCAN": {"vacuum_step_hafnia_less_silica_eV": 1.137, "slab_gap_eV": 1.384, "highest_filled_state_shares": {"Si": 0.0, "O": 0.95, "Hf": 0.04, "Ta": 0.0, "Dy": 0.0}, "lowest_empty_state_shares": {"Si": 0.56, "O": 0.44, "Hf": 0.0, "Ta": 0.0, "Dy": 0.0}, "threshold_shift_V": -2.542, "largest_force_left_eV_per_angstrom": 0.102, "dopants": {"Dy": {"effective_coordination_number": 5.16, "oxygen_bond_angstrom": 2.251, "share_of_its_oxygens_on_Si": 0.54, "share_of_its_oxygens_on_Hf": 0.42}, "Ta": {"effective_coordination_number": 4.82, "oxygen_bond_angstrom": 1.924, "share_of_its_oxygens_on_Si": 0.1, "share_of_its_oxygens_on_Hf": 0.6}}, "Si_O_Si_bridges": 41, "oxygens_on_one_Si": 13, "O_O_bonds": 0}, "structure_from_the_learned_potentials": {"cell_angstrom": [10.5, 10.5, 29.0], "elements": "Si O Si O O Si Si O Si O O O O Si O Si O O O O Si O Si O O Si Si Si O O O O Si O O Si O O O Si O O O Si O Si O O O O O O O Si Si O O O O O O O Si Si Si O Si O O Si O O O Hf O O O Hf Hf O Hf O O O O O O O O O O Hf O O O Hf O O O Hf O O O O O Hf O O O Hf O Hf O Hf Hf O Hf O O O O O Hf Hf O Hf Hf O O O Hf O Hf Hf O O Hf O O O Hf O Hf Hf O O Ta O O O Dy O O Dy Ta O O O Dy O O Dy Dy O O Dy", "tags": "0000110001101111111110100001111010101101010011010100110011100000000011001221112122121221222111111121221122212212212212111222111122122112212221111111111111111111111111", "positions_angstrom": [[4.75, 7.036, 8.482], [2.42, 5.132, 5.736], [0.911, 1.338, 6.001], [9.968, 1.146, 5.232], [10.278, 7.586, 14.135], [7.22, 5.58, 9.161], [4.015, 5.354, 6.113], [6.361, 6.863, 8.692], [9.177, 10.267, 5.665], [1.188, 8.828, 9.808], [4.676, 1.768, 11.345], [8.077, 5.046, 7.834], [2.446, 3.395, 12.437], [3.612, 0.974, 10.399], [5.993, 4.714, 9.815], [0.797, 6.983, 13.038], [3.328, 4.536, 9.923], [10.379, 6.58, 11.733], [4.356, 0.789, 8.975], [1.934, 8.059, 12.376], [1.901, 4.716, 9.223], [4.184, 5.686, 7.722], [1.826, 9.271, 11.326], [8.884, 2.545, 7.946], [4.571, 6.675, 5.325], [6.017, 2.934, 6.088], [1.333, 4.062, 6.329], [6.298, 1.278, 11.417], [0.671, 10.24, 11.81], [8.011, 7.505, 12.691], [3.208, 9.99, 10.978], [9.097, 10.41, 7.305], [1.514, 2.939, 11.263], [2.568, 8.235, 5.344], [2.224, 1.803, 10.318], [8.727, 3.839, 6.973], [8.788, 0.608, 12.304], [6.779, 1.218, 9.81], [7.56, 3.459, 5.884], [8.75, 6.294, 11.867], [10.188, 4.301, 6.336], [4.776, 5.246, 12.093], [1.618, 2.688, 5.495], [0.97, 7.788, 8.697], [1.347, 6.283, 8.92], [10.021, 0.76, 11.343], [4.386, 8.223, 7.421], [6.86, 2.544, 12.284], [6.209, 0.022, 7.34], [9.775, 0.723, 9.738], [0.701, 8.116, 7.163], [10.209, 9.089, 5.144], [0.874, 4.091, 10.287], [4.618, 5.334, 10.542], [6.171, 10.5, 5.71], [0.667, 1.459, 7.6], [8.277, 5.976, 10.336], [4.03, 9.585, 14.455], [4.213, 6.901, 9.996], [5.818, 1.536, 5.249], [7.659, 10.104, 5.135], [1.819, 3.884, 7.851], [4.148, 8.184, 5.799], [5.887, 1.155, 8.45], [1.2, 8.951, 5.858], [4.926, 4.071, 5.696], [9.696, 1.158, 8.191], [5.078, 9.391, 5.209], [8.595, 5.074, 12.969], [4.229, 0.534, 15.167], [1.77, 10.483, 5.87], [5.759, 2.565, 7.659], [4.429, 8.116, 19.143], [4.232, 2.464, 23.441], [0.232, 9.467, 21.853], [2.144, 8.092, 16.17], [9.548, 0.698, 19.55], [5.774, 9.52, 19.718], [6.898, 7.714, 22.338], [8.94, 6.751, 19.268], [4.235, 5.962, 23.44], [3.089, 0.714, 23.863], [1.501, 0.758, 20.23], [5.531, 7.712, 23.811], [6.226, 1.964, 17.822], [0.234, 5.966, 21.852], [5.483, 9.466, 21.854], [1.726, 4.249, 16.631], [0.279, 4.214, 23.808], [8.008, 2.464, 22.049], [8.011, 5.964, 22.048], [8.211, 6.559, 14.581], [6.694, 7.655, 20.222], [6.307, 6.407, 14.896], [1.455, 4.218, 20.205], [2.644, 4.185, 18.441], [3.526, 0.648, 16.631], [6.502, 6.194, 17.769], [8.339, 4.214, 23.86], [0.094, 5.934, 19.728], [5.48, 2.465, 21.854], [3.09, 7.715, 23.862], [9.78, 8.792, 18.01], [1.242, 7.7, 20.192], [0.229, 2.463, 21.85], [9.484, 2.463, 23.437], [3.088, 4.214, 23.865], [3.525, 5.836, 19.218], [5.53, 4.213, 23.81], [9.487, 9.463, 23.441], [6.746, 0.787, 20.307], [9.483, 5.963, 23.438], [0.282, 0.715, 23.81], [10.168, 3.984, 16.746], [1.647, 4.214, 22.337], [2.76, 9.465, 22.05], [2.77, 0.857, 18.436], [5.483, 5.963, 21.853], [4.38, 0.411, 19.492], [6.272, 4.222, 20.11], [1.909, 9.499, 18.413], [8.341, 0.716, 23.865], [4.234, 9.464, 23.439], [6.897, 0.714, 22.339], [4.15, 6.788, 16.65], [0.256, 9.579, 19.639], [5.511, 6.078, 19.617], [1.256, 2.29, 18.119], [2.758, 2.465, 22.052], [2.761, 5.963, 22.051], [5.55, 2.307, 19.664], [5.53, 0.716, 23.812], [1.647, 0.713, 22.336], [2.789, 7.603, 18.148], [10.461, 3.371, 14.786], [8.009, 9.464, 22.057], [1.649, 7.714, 22.336], [1.132, 6.293, 18.012], [8.34, 7.711, 23.864], [0.281, 7.715, 23.809], [6.896, 4.214, 22.336], [9.855, 4.112, 18.83], [7.901, 7.828, 17.896], [0.048, 2.35, 19.719], [3.588, 2.66, 19.271], [5.906, 0.62, 15.3], [7.071, 2.066, 16.18], [0.089, 2.26, 11.789], [8.694, 2.665, 16.881], [4.558, 4.193, 17.515], [2.121, 3.799, 14.565], [6.448, 3.61, 15.28], [9.323, 5.692, 16.102], [4.998, 3.419, 13.253], [5.298, 5.332, 16.253], [1.801, 5.997, 13.805], [8.246, 8.17, 15.802], [6.269, 10.378, 12.162], [3.495, 7.497, 14.64], [4.106, 4.88, 14.792], [3.769, 1.921, 14.385], [8.901, 2.768, 13.359], [0.125, 7.625, 16.356], [6.879, 9.419, 18.105], [8.238, 1.238, 14.783], [7.436, 9.957, 13.863]]}, "structure_after_r2SCAN": {"cell_angstrom": [10.5, 10.5, 29.0], "elements": "Si O Si O O Si Si O Si O O O O Si O Si O O O O Si O Si O O Si Si Si O O O O Si O O Si O O O Si O O O Si O Si O O O O O O O Si Si O O O O O O O Si Si Si O Si O O Si O O O Hf O O O Hf Hf O Hf O O O O O O O O O O Hf O O O Hf O O O Hf O O O O O Hf O O O Hf O Hf O Hf Hf O Hf O O O O O Hf Hf O Hf Hf O O O Hf O Hf Hf O O Hf O O O Hf O Hf Hf O O Ta O O O Dy O O Dy Ta O O O Dy O O Dy Dy O O Dy", "tags": "0000110001101111111110100001111010101101010011010100110011100000000011001221112122121221222111111121221122212212212212111222111122122112212221111111111111111111111111", "positions_angstrom": [[4.75, 7.036, 8.482], [2.42, 5.132, 5.736], [0.911, 1.338, 6.001], [9.968, 1.146, 5.232], [10.124, 7.647, 14.028], [7.176, 5.545, 9.14], [4.015, 5.354, 6.113], [6.361, 6.863, 8.692], [9.177, 10.267, 5.665], [1.191, 8.846, 9.782], [4.614, 1.779, 11.289], [8.077, 5.046, 7.834], [2.399, 3.411, 12.347], [3.561, 0.977, 10.351], [5.926, 4.691, 9.749], [0.65, 6.997, 12.976], [3.282, 4.549, 9.906], [10.281, 6.596, 11.644], [4.337, 0.787, 8.938], [1.841, 8.04, 12.331], [1.856, 4.718, 9.224], [4.184, 5.686, 7.722], [1.79, 9.285, 11.322], [8.884, 2.545, 7.946], [4.571, 6.675, 5.325], [6.017, 2.934, 6.088], [1.333, 4.062, 6.329], [6.23, 1.272, 11.399], [0.63, 10.248, 11.8], [7.865, 7.429, 12.576], [3.17, 9.998, 10.95], [9.097, 10.41, 7.305], [1.44, 2.916, 11.218], [2.568, 8.235, 5.344], [2.164, 1.793, 10.258], [8.727, 3.839, 6.973], [8.708, 0.573, 12.268], [6.763, 1.221, 9.803], [7.56, 3.459, 5.884], [8.673, 6.24, 11.814], [10.188, 4.301, 6.336], [4.76, 5.225, 12.061], [1.618, 2.688, 5.495], [0.97, 7.788, 8.697], [1.332, 6.282, 8.901], [9.957, 0.743, 11.338], [4.386, 8.223, 7.421], [6.765, 2.535, 12.263], [6.209, 0.022, 7.34], [9.744, 0.701, 9.723], [0.701, 8.116, 7.163], [10.209, 9.089, 5.144], [0.802, 4.069, 10.235], [4.581, 5.324, 10.523], [6.171, 10.5, 5.71], [0.667, 1.459, 7.6], [8.243, 5.895, 10.287], [3.784, 9.576, 14.297], [4.196, 6.896, 9.981], [5.818, 1.536, 5.249], [7.659, 10.104, 5.135], [1.819, 3.884, 7.851], [4.148, 8.184, 5.799], [5.887, 1.155, 8.45], [1.2, 8.951, 5.858], [4.926, 4.071, 5.696], [9.696, 1.158, 8.191], [5.078, 9.391, 5.209], [8.546, 5.02, 12.903], [3.998, 0.506, 15.033], [1.77, 10.483, 5.87], [5.759, 2.565, 7.659], [4.158, 8.123, 19.031], [3.924, 2.501, 23.289], [-0.076, 9.504, 21.701], [1.914, 8.091, 16.048], [9.258, 0.731, 19.405], [5.488, 9.566, 19.563], [6.59, 7.751, 22.186], [8.676, 6.77, 19.107], [3.927, 6.0, 23.288], [2.781, 0.752, 23.711], [1.206, 0.795, 20.058], [5.223, 7.749, 23.658], [5.956, 1.968, 17.702], [-0.074, 6.003, 21.7], [5.174, 9.503, 21.702], [1.532, 4.32, 16.513], [-0.029, 4.251, 23.655], [7.7, 2.501, 21.897], [7.702, 6.001, 21.895], [8.014, 6.523, 14.478], [6.444, 7.707, 20.044], [6.134, 6.307, 14.78], [1.174, 4.25, 20.053], [2.397, 4.218, 18.331], [3.274, 0.625, 16.482], [6.254, 6.207, 17.649], [8.03, 4.251, 23.708], [-0.18, 5.957, 19.593], [5.172, 2.502, 21.702], [2.782, 7.752, 23.71], [9.47, 8.853, 17.87], [0.958, 7.734, 20.043], [-0.079, 2.5, 21.698], [9.176, 2.5, 23.285], [2.78, 4.252, 23.713], [3.262, 5.855, 19.098], [5.222, 4.25, 23.658], [9.178, 9.5, 23.289], [6.438, 0.825, 20.15], [9.175, 6.0, 23.286], [-0.026, 0.752, 23.658], [9.99, 3.958, 16.65], [1.339, 4.251, 22.185], [2.452, 9.502, 21.898], [2.466, 0.876, 18.266], [5.174, 6.0, 21.701], [4.077, 0.423, 19.306], [5.983, 4.252, 19.963], [1.608, 9.514, 18.252], [8.033, 0.753, 23.713], [3.926, 9.501, 23.287], [6.589, 0.751, 22.187], [3.932, 6.79, 16.549], [-0.03, 9.609, 19.498], [5.238, 6.12, 19.509], [0.939, 2.329, 17.925], [2.449, 2.502, 21.9], [2.453, 6.0, 21.898], [5.241, 2.341, 19.532], [5.222, 0.753, 23.66], [1.339, 0.75, 22.183], [2.525, 7.626, 18.035], [10.333, 3.273, 14.728], [7.701, 9.502, 21.905], [1.341, 7.751, 22.184], [0.864, 6.336, 17.882], [8.032, 7.748, 23.712], [-0.027, 7.752, 23.657], [6.588, 4.251, 22.184], [9.577, 4.143, 18.696], [7.615, 7.871, 17.784], [-0.24, 2.369, 19.578], [3.274, 2.658, 19.138], [5.679, 0.595, 15.153], [6.848, 2.021, 16.099], [0.018, 2.248, 11.758], [8.456, 2.696, 16.745], [4.326, 4.179, 17.407], [1.958, 3.768, 14.486], [6.224, 3.552, 15.198], [9.167, 5.672, 15.94], [4.861, 3.397, 13.233], [5.08, 5.335, 16.178], [1.609, 5.97, 13.731], [7.991, 8.167, 15.645], [6.169, 10.358, 12.1], [3.276, 7.479, 14.56], [3.908, 4.872, 14.694], [3.552, 1.904, 14.267], [8.786, 2.706, 13.339], [-0.12, 7.664, 16.27], [6.567, 9.457, 17.922], [8.061, 1.173, 14.726], [7.274, 9.907, 13.852]]}, "notes_on_the_results": {"known_limit": "Where our DFT code holds a lanthanide's 4f shell in the core, it uses pslibrary's PAW files with an added f projector. That projector was set by agreement with VASP, so a repeat in VASP isn't wholly independent. "}, "run_times": ["melt and quench of 2 cells with the learned potential PET-MAD, 64 runs (166 atoms): 2,088 to 6,981 s each on 4 vCPUs (AMD EPYC, Intel Xeon).", "r²SCAN relaxation in our DFT code, 127 runs (166 atoms): 126 to 1,321 s each on 16 vCPUs (AMD EPYC, Intel Xeon).", "HSE06 single point in our DFT code, 4 runs (166 atoms): 553 to 970 s each on 16 vCPUs (AMD EPYC, Intel Xeon)."]}